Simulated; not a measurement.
{"formula": "MgFe2O4", "space_group": "Fd-3m", "property": "infrared spectrum", "method": {"name": "r²SCAN+U (U = 2.5 eV on Fe), from the harmonic vibrations at Γ and the Born charges, with those charges from Berry phases, and with the electronic permittivity in HSE06", "program": "dft", "known_error": "In our tests of r²SCAN on 200 measured infrared and Raman lines of 41 crystals, half of the frequencies were within 1.6% and nine in ten within 7%, soft ones worst, but no intensity was compared with a measurement; none of those tests was on a magnet."}, "notes": ["In our tests HSE06's electronic permittivity was 5% below the measured one in MnO, and 7 to 25% below PBEsol+U's in four oxides.", "By symmetry, the optical modes are A1g + Eg + 3T2g, seen in Raman spectra alone; 4T1u, seen in infrared spectra alone; and 2A2u + 2Eu + T1g + 2T2u, seen in neither.", "Only a few kinds of bond are examined in naming a mode's motion, so it may also stretch others.", "The magnetic order has less symmetry than the atoms, and the modes are averaged over its domains, so any splitting that it causes is left out.", "The lines are at their harmonic, transverse frequencies. Stability away from Γ wasn't calculated. Intensities are areas, averaged over directions and for a mole of the formula as it's written. A relative one has the largest as 100, and is null where symmetry forbids the line. Only the main shares of the kinetic energy are given.", "The remaining notes are on the crystal's structure and ground state.", "A real form can lie above another if it is made at high pressure or temperature. DFT can also misrank two forms, as r²SCAN puts rutile above anatase, and hcp Co above bcc.", "In our tests on oxides, the gap in r²SCAN with a U missed measured ones by 0.5 eV on average, and was about as often too wide as too narrow.", "r²SCAN+U can choose the wrong magnetic order, or give one to a crystal that really has none."], "values": {"infrared_active_lines": 4, "strongest_line_cm-1": 336, "its_intensity_km_per_mol": 4599, "total_intensity_km_per_mol": 5571, "highest_polar_longitudinal_frequency_cm-1": 676, "lines": [{"frequency_cm-1": 132, "symmetry": "T2u", "relative_intensity": null, "raman_active": false, "kinetic_energy": "Fe 93%"}, {"frequency_cm-1": 218, "symmetry": "Eu", "relative_intensity": null, "raman_active": false, "kinetic_energy": "Fe 100%"}, {"frequency_cm-1": 218, "symmetry": "T1u", "relative_intensity": 1, "raman_active": false, "kinetic_energy": "Fe 59%, Mg 28%"}, {"frequency_cm-1": 287, "symmetry": "T2g", "relative_intensity": null, "raman_active": true, "kinetic_energy": "Mg 71%, O 29%"}, {"frequency_cm-1": 320, "symmetry": "T1g", "relative_intensity": null, "raman_active": false, "kinetic_energy": "O 100%", "motion": "stretches Fe–O"}, {"frequency_cm-1": 336, "symmetry": "T1u", "relative_intensity": 100, "raman_active": false, "kinetic_energy": "O 74%, Fe 21%", "motion": "stretches Fe–O"}, {"frequency_cm-1": 350, "symmetry": "Eg", "relative_intensity": null, "raman_active": true, "kinetic_energy": "O 100%", "motion": "stretches Fe–O"}, {"frequency_cm-1": 362, "symmetry": "T2u", "relative_intensity": null, "raman_active": false, "kinetic_energy": "O 93%", "motion": "stretches Fe–O"}, {"frequency_cm-1": 395, "symmetry": "T1u", "relative_intensity": 0, "raman_active": false, "kinetic_energy": "Fe 55%, Mg 44%"}, {"frequency_cm-1": 420, "symmetry": "A2u", "relative_intensity": null, "raman_active": false, "kinetic_energy": "Fe 97%"}, {"frequency_cm-1": 485, "symmetry": "Eu", "relative_intensity": null, "raman_active": false, "kinetic_energy": "O 100%", "motion": "stretches Fe–O"}, {"frequency_cm-1": 500, "symmetry": "T2g", "relative_intensity": null, "raman_active": true, "kinetic_energy": "O 75%, Mg 25%", "motion": "stretches Mg–O and Fe–O"}, {"frequency_cm-1": 552, "symmetry": "T1u", "relative_intensity": 19, "raman_active": false, "kinetic_energy": "O 81%", "motion": "stretches Fe–O and Mg–O"}, {"frequency_cm-1": 583, "symmetry": "T2g", "relative_intensity": null, "raman_active": true, "kinetic_energy": "O 95%"}, {"frequency_cm-1": 618, "symmetry": "A2u", "relative_intensity": null, "raman_active": false, "kinetic_energy": "O 97%", "motion": "stretches Fe–O and Mg–O"}, {"frequency_cm-1": 660, "symmetry": "A1g", "relative_intensity": null, "raman_active": true, "kinetic_energy": "O 100%"}]}, "structure": {"origin_choice": 2, "cell": {"a": 8.468}, "sites": [["Mg", "8a", 0.125, 0.125, 0.125], ["Fe", "16d", 0.5, 0.5, 0.5], ["O", "32e", 0.26, 0.26, 0.26]], "relaxed_in": "r²SCAN+U (U = 2.5 eV on Fe)", "starting_structure": "a calculated one from the Materials Project"}, "ground_state": {"method": "r²SCAN+U", "program": "dft", "energy_above_hull_meV_per_atom": 44, "magnetic_order": "antiferromagnetic"}, "notes_on_the_results": {"notes": ["The Born charges, as means over directions and each element's atoms, are 2.26 for Mg, 3.33 for Fe and −2.23 for O. A line's dipole needn't follow from the mean Born charges, since their principal values run from 2.52 to 4.94 for Fe. A flat surface's strongest phonon polariton, at which the permittivity is −1, lies at 642 cm⁻¹.", "The remaining notes are on the crystal's structure and ground state.", "The crystal lies 44 meV per atom above another structure of this formula, one from the Materials Project in space group P4_122."]}, "run_times": {"this_property": ["r²SCAN+U finite-difference Γ-point phonons with their ground state (28 atoms, 64 k-points, spin-polarised): 22 min on 16 vCPUs (AMD EPYC).", "r²SCAN+U single point with Berry-phase polarisation, 17 runs (28 atoms, 100 k-points, spin-polarised): 88 s to 5.3 min each on 16 vCPUs (AMD EPYC), summing to 45 min.", "HSE06 single point (28 atoms, 3×3×3 k-mesh, spin-polarised): 53 s on 16 vCPUs (AMD EPYC).", "HSE06 DFPT permittivity and Born charges with their ground state (28 atoms, 3×3×3 k-mesh, 4×4×4 k-mesh for the field's response in a reduced basis, 2×2×2 k-mesh for the exact exchange in that response, spin-polarised): 69 min on 32 vCPUs (AMD EPYC).", "Together these used 55 vCPU-hours."]}}